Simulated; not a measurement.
{"formula": "ZrPd7Sb2", "space_group": "I4/mmm", "property": "optical response and colour of a metal", "method": {"name": "r²SCAN", "program": "dft", "known_error": "In our tests on 21 metals, its reflectance near 633 nm missed the measured one by 4 percentage points in the median, but by 19 to 28 in copper, TiN and AuAl₂, and in an earlier test by 38 in VN."}, "notes": ["The spectrum is that of independent particles, without local fields or spin–orbit coupling. The free electrons' damping isn't calculated, but taken as 0.1 eV. The transitions between bands are smeared by 0.1 eV, and their lifetimes, which would smooth peaks and dips, are left out.", "A reflectance is a flat surface's at normal incidence, and the colour is that of its mirror reflection in daylight. They and ε are means over polarisations. The film is free-standing and has that mean ε, and the sunlight is AM1.5G. The sphere is far smaller than the wavelength, and a value for a range is a mean over photon energy.", "The lowest plasmon is taken as the first energy at which ε₁ rises through zero with an ε₂ under 2, or under 5 if that zero is sharp."], "structure": {"cell": {"a": 4.02, "c": 22.257}, "sites": [["Zr", "2a", 0, 0, 0], ["Pd", "2b", 0, 0, 0.5], ["Pd", "4d", 0, 0.5, 0.25], ["Pd", "8g", 0, 0.5, 0.0888], ["Sb", "4e", 0, 0, 0.3309]], "relaxed_in": "r²SCAN", "starting_structure": "a calculated one from the Alexandria database"}, "values": {"unscreened_plasma_energy_of_free_electrons_eV": 3.03, "least_unscreened_plasma_energy_over_polarisations_eV": 2.84, "polarisation_of_plasmon_and_onset": "none, as they are those of the mean ε", "lowest_plasmon_eV": null, "interband_onset_eV": null, "reflectance_percent": {"450 nm": 58, "550 nm": 61, "633 nm": 61, "650 nm": 61}, "permittivity_at_633_nm": {"ε1": -3.4, "ε2": 33}, "interband_ε2": {"0.5 eV": 43, "0.75 eV": 41, "1 eV": 50, "1.25 eV": 26, "1.5 eV": 24, "2 eV": 31, "3 eV": 12, "5 eV": 7.2}, "plasmonic_quality_−ε1/ε2_at_633_nm": 0.1, "colour_CIELAB": {"L*": 82, "a*": -3, "b*": 2, "C*": 4}, "sunlight_absorbed_by_an_opaque_piece_percent": 41, "daylight_through_a_10_nm_film_percent": 15, "width_of_hyperbolic_range_eV": 0.0, "absorption_of_a_small_sphere_in_water_um2_per_um3": {"400 to 700 nm": 13, "700 to 1350 nm": 4.2}, "mean_interband_ε2_from_800_to_2500_nm": 36}, "ground_state": {"method": "r²SCAN", "program": "dft", "energy_above_hull_meV_per_atom": 32, "magnetic_order": "none"}, "notes_on_the_results": {"notes": ["The free electrons' plasma energy is 3.03 eV (3.1 across c and 2.8 along c). The mean ε₁ first rises through zero at 0.44 eV, but with an ε₂ of 58 that is too damped to count as a plasmon. The mean ε has no plasmon up to 24 eV.", "Up to 8 eV, the mean ε₂ of the transitions between bands has local peaks of 52 at 0.9 eV and 40 at 1.8 eV. It is already over 1 at 0.3 eV, the lowest energy that is looked at, so no onset is given.", "At 633 nm, by axis, ε is 1.5 + 24i across c and −13 + 53i along c. Depending on the polarisation, it reflects 55% across c and 72% along c, a contrast of 17 points.", "The absorption of a small sphere of it in water has no strong, clear peak between 0.5 and 5 eV, but rises to 72 μm² per μm³ by 5 eV. The sphere's plasmon needs ε₁ near −3.5 and a small ε₂.", "From 1.85 eV to 2.30 eV, ε₁ is negative for one polarisation and positive for another, and that is the widest of several such stretches. But to count as hyperbolic it has to be larger in size than ε₂ in both, and no such range is 0.05 eV wide. Within that stretch it comes nearest at 2.12 eV, where ε is 4.7 + 22i across c and −18 + 39i along c."]}, "run_times": {"this_property": ["r²SCAN single point with independent-particle optics (10 atoms, 324 k-points, 162-point k-mesh for the optics, 179 bands, k·p interpolation between the k-points): 2.3 min on 4 vCPUs (AMD EPYC)."]}}